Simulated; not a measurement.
{"formula": "Mg2RuZn3", "space_group": "R-3m", "property": "plasma frequency and Fermi velocity", "method": {"name": "r²SCAN", "program": "The DFT code and BoltzTraP2 26.3.1", "known_error": "In our tests on 28 metals, its plasma frequencies missed the measured ones by 13% in the median and were mostly too high, most of all in the magnets Fe and FeSn, at 1.7 and 2.6 times the measured."}, "notes": ["BoltzTraP2 interpolated the bands from 580 irreducible k-points. The sums over the Fermi surface are at 300 K, without spin–orbit coupling. The plasma frequency is Drude's, unscreened. All electrons are taken to have one mean free path λ, which isn't calculated. Correlations that make electrons heavier are left out."], "values": {"plasma_frequency_eV": 3.58, "rms_fermi_velocity_1e5_m_per_s": 4.87, "resistivity_times_mean_free_path_1e-16_ohm_m2": 19.8, "lowest_plasma_frequency_eV": 3.44, "highest_plasma_frequency_eV": 3.84, "resistivity_times_mean_free_path_along_best_axis_1e-16_ohm_m2": 18.1, "resistivity_times_mean_free_path_along_worst_axis_1e-16_ohm_m2": 20.7}, "structure": {"cell": {"a": 5.056, "c": 12.786}, "sites": [["Mg", "6c", 0, 0, 0.3653], ["Ru", "3a", 0, 0, 0], ["Zn", "9d", 0.5, 0, 0.5]], "relaxed_in": "r²SCAN", "starting_structure": "a calculated one from the Alexandria database"}, "ground_state": {"method": "r²SCAN", "program": "dft", "energy_above_hull_meV_per_atom": 0, "magnetic_order": "none"}, "notes_on_the_results": {"notes": ["The plasma frequency is 3.44 eV in the ab plane and 3.84 along c, with a root mean square of 3.58. On their own k-mesh, these sums have 0.33 states per eV and atom at the Fermi level.", "The resistivity times λ is 20.7 × 10⁻¹⁶ Ω m² in the ab plane and 18.1 along c, with a harmonic mean of 19.8."]}, "run_times": {"this_property": ["r²SCAN single point with band energies, 4 runs (6 atoms, 8×8×8 k-mesh): from 10 s (bands at 85 k-points) to 19 s (bands at 320 k-points) on 4 vCPUs (AMD EPYC), summing to 62 s.", "r²SCAN single point with band energies (6 atoms, 8×8×8 k-mesh, bands at 580 k-points): 8 s on 16 vCPUs (AMD EPYC).", "BoltzTraP2, band interpolation and Boltzmann transport, 3 runs (6 atoms, 3 bands): from 4 s (85 irreducible k-points) to 5 s (580 irreducible k-points) on 4 vCPUs (AMD EPYC), summing to 14 s.", "Together these used 7.2 vCPU-minutes."]}}